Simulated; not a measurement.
{"formula": "Sr3V2O8", "space_group": "R-3m", "property": "large polarons", "method": {"name": "r²SCAN, by Fröhlich's model and Feynman's solution of it, from the band masses, the Born charges and the vibrations at Γ", "program": "dft", "known_error": "In our tests on six simple semiconductors and halides, the electrons' coupling lay within 20% of the value that follows from measurements in five (listed by Devreese, arXiv:cond-mat/0004497) and was half of it in CuCl (whose measured phonon we took from memory), and holes, edges of d or f bands and compounds of Pb, Bi or Po weren't tested."}, "notes": ["Masses are in electron masses, at the polar phonons' energy from each band edge, and α is the Fröhlich coupling. The model leaves out short-range forces, which can trap a carrier whatever its α.", "Here k is in the reciprocal vectors of the cell that is given.", "The remaining notes are on the crystal's structure and ground state.", "In our tests on thirteen oxides of pentavalent V, the gap in r²SCAN was from 13% narrower than the measured one to 30% wider, and more often wider."], "caution": "Some of these results are doubtful; see the notes after them.", "values": {"electron_frohlich_coupling": null, "electron_polaron_binding_meV": null, "electron_polaron_mass_m_e": null, "hole_frohlich_coupling": null, "hole_polaron_binding_meV": null, "hole_polaron_mass_m_e": null, "mean_longitudinal_polar_phonon_meV": null}, "structure": {"cell": {"a": 5.609, "c": 20.119}, "sites": [["Sr", "3a", 0, 0, 0], ["Sr", "6c", 0, 0, 0.202], ["V", "6c", 0, 0, 0.4061], ["O", "6c", 0, 0, 0.3219], ["O", "18h", 0.1659, 0.8341, 0.5652]], "relaxed_in": "r²SCAN", "starting_structure": "a calculated one from the Open Quantum Materials Database"}, "ground_state": {"method": "r²SCAN", "program": "dft", "energy_above_hull_meV_per_atom": 0, "magnetic_order": "none"}, "notes_on_the_results": {"notes": ["A vibration at Γ is imaginary, at 67i cm⁻¹, so the crystal would distort. That vibration's kinetic energy is 100% O.", "ε∞ is 3.59. What follows is for the undistorted crystal, and leaves out any vibration that stays imaginary with the long wave's own field. By the others, 1/ε∞ − 1/ε₀, as a mean over directions, is 0.265. The longitudinal polar modes that screen most lie between 4 and 116 meV. One mean stands for them only roughly. Of all this, only ε∞ counts as a value.", "Electrons, at the zone-boundary point k = (0.5, 0, 0.5): the conductivity mass is 2.2, and α uses ⟨√m⟩² = 2.3. Summed over the polar modes, α is 10.63, and with a mean phonon of 26 meV the length √(ħ/2mω) is 7.9 Å. The polaron is bound by 391 meV, and its mass is 390. The polaron's binding and mass are unsure, since so strongly coupled a carrier may well trap itself and hop, which a large polaron's model doesn't describe. None of these numbers for the electrons counts as a value, since the crystal would distort, and since in r²SCAN another valley at a point near k = (0.5, 0, 0.5), or a flat stretch of the band, lies within 0.05 eV of their edge, and the model leaves that out.", "Holes, at the zone-boundary point k = (0, 0, 1.5): the conductivity mass is 2.4, and α uses ⟨√m⟩² = 2.9, over 3 bands. Summed over the polar modes, α is 12.02, and with a mean phonon of 27 meV the length √(ħ/2mω) is 7.0 Å. The polaron is bound by 482 meV, and its mass is 940. The bands' mixing, which is left out, would make the polaron heavier. By direction and band, the masses run from about 1.2 to 16 or more, so one mass stands for them only roughly. The polaron's binding and mass are unsure, since so strongly coupled a carrier may well trap itself and hop, which a large polaron's model doesn't describe. None of these numbers for the holes counts as a value, since the crystal would distort, and since in r²SCAN another valley at Γ, or a flat stretch of the band, lies within 0.05 eV of their edge, and the model leaves that out.", "The remaining notes are on the crystal's structure and ground state.", "The crystal's relaxation began in space group C2 with 13 atoms in the primitive cell, and ended within 0.03 Å of the higher symmetry of space group R-3m."]}, "run_times": {"this_property": ["r²SCAN DFPT Γ-point phonons, permittivity and Born charges with their ground state (13 atoms, 48 k-points, further k-points of its own for the field's response): 27 s on 16 vCPUs (AMD EPYC).", "r²SCAN single point with band energies, 2 runs (13 atoms, 48 k-points): 15 s (bands at 189 k-points) and 15 s (bands at 105 k-points) on 16 vCPUs (AMD EPYC).", "r²SCAN single point with band energies, 4 runs (13 atoms, 48 k-points): from 11 s (bands at 5 k-points) to 14 s (bands at 20 k-points) on 4 vCPUs (AMD EPYC), summing to 48 s.", "Together these used 18 vCPU-minutes."]}}